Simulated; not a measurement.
{"material": "amorphous Al₄₄Zr₃₄Hf₂₂ oxide", "family": "amorphous high-κ oxides", "design": {"base": "Al", "second": "Hf", "second_percent": 22, "third": "Zr", "third_percent": 34, "fourth": null, "fourth_percent": 0, "nitrogen": 0}, "nominal_atomic_percent": {"Al": 15.83, "Hf": 7.91, "O": 64.03, "Zr": 12.23}, "method": "The learned potential PET-MAD-S 1.6 cooled 6 melts of about 101 atoms (starting temperature 3400 to 4500 K) at 76 to 98 K/ps, with its pressure corrected to DFT's, to 45% of their starting temperature, and then to 300 K in a few ps. r²SCAN+rVV10 then relaxed each glass's atoms and volume at 0 K. Springs kept the hot anions from pairing. So fast a quench leaves more disorder than a real glass has, and the composition may really crystallise or unmix. VASP then calculated the cells in r²SCAN+rVV10 at one k-point, without spin. A cell counts as relaxed if no force is over 0.15 eV/Å. A learned potential proposes how the ions follow a strain or a field, and directions in which it slides are pinned. That can leave one cell's modulus a fifth too high. The moduli are Voigt's averages, an upper bound. Neighbours are counted within 1.32 times the cation's usual distance to its three nearest anions, and their means are over the cations. The mean bond length averages each kind of bond's median. The formation energy is from the elements' crystals and molecules, whose runs had their own cutoff and k-meshes, with no correction. The electrons' responses are plain r²SCAN's. The spectrum is of independent electrons on a finer mesh, with the empty bands raised by HSE06's shift. Tauc's line is fitted where α is 30,000 to 200,000 per cm, and no gap is given where it ends well below the cells' lowest transitions. The index is at 633 nm, from ε∞ in a finite field, with that spectrum's dispersion.", "check_against_measurements": {"summary": "Against measurements on dense films and bulk glasses of oxides and oxynitrides, this method's mean error, and its root-mean-square error in a change, were: density 1% low and 5% (45 cases); Young's modulus 18% low and 21% (29 cases); index 1% high and 3% (34 cases); dielectric constant κ 3% low and 37% (76 cases); Tauc gap 13% low and 23% (31 cases, and 1 with no value). Over amorphous materials of all sorts, they were 1% high and 2% for 50 bond lengths, and 1% high and 13% for 53 coordination numbers. No formation energy or thermal conductivity was compared.", "properties": {"density": {"bar": "met", "least_change_taken_as_resolved": "12%"}, "Young's modulus": {"bar": "missed, with an error in a change of 21% (23% among films), against a bar of 11% and 64% for predicting no change", "least_change_taken_as_resolved": "26%"}, "refractive index": {"bar": "missed, with an error in a change of 4.1% among films, against a bar of 3.5% and 19% for predicting no change", "least_change_taken_as_resolved": "7%"}, "dielectric constant κ": {"bar": "missed, with an error in a change of 37% (45% among films), against a bar of 15% and 90% for predicting no change", "least_change_taken_as_resolved": "57%"}, "Tauc gap": {"bar": "missed, with an error in a change of 23%, against a bar of 9% and 39% for predicting no change", "least_change_taken_as_resolved": "26%"}, "mean bond length": {"bar": "missed, with an error in a change of 2.7% among films, against a bar of 2% and 22% for predicting no change", "least_change_taken_as_resolved": "4%"}, "mean coordination number": {"bar": "missed, with an error in a change of 13% (15% among films), against a bar of 10% and 69% for predicting no change", "least_change_taken_as_resolved": "17%"}}}, "known_limit": "In the comparison with measurements, five of nine films with much La or Zr had a calculated κ of 1.6 to 1.8 times the measured one, though two of LaLuO₃ had a third too little. So a rise in κ that comes from adding either may not be real.", "density_g_per_cm3": {"mean": 5.726, "standard_error": 0.049, "cells": 6}, "youngs_modulus_gpa": {"mean": 153.39, "standard_error": 6.53, "cells": 6}, "refractive_index": {"mean": 1.983, "standard_error": 0.006, "cells": 4}, "static_dielectric_constant": {"mean": 16.104, "standard_error": 0.554, "cells": 4}, "tauc_gap_ev": {"mean": 5.364, "standard_error": 0.057, "cells": 4}, "mean_coordination": {"mean": 5.739, "standard_error": 0.047, "cells": 6}, "mean_bond_length_angstrom": {"mean": 2.016, "standard_error": 0.004, "cells": 6}, "formation_energy_ev_per_atom": {"mean": -3.504, "standard_error": 0.005, "cells": 6}, "reuss_lower_bound_on_youngs_modulus_gpa": 144.341, "neighbours": {"Al": {"O": {"number": 4.708, "median_distance_angstrom": 1.818}}, "Hf": {"O": {"number": 6.562, "median_distance_angstrom": 2.114}}, "O": {"Al": {"number": 1.165, "median_distance_angstrom": 1.818}, "Hf": {"number": 0.812, "median_distance_angstrom": 2.114}, "Zr": {"number": 1.247, "median_distance_angstrom": 2.137}}, "Zr": {"O": {"number": 6.541, "median_distance_angstrom": 2.137}}}, "spectrum": {"note": "Near and below the gap it includes the defect states that so fast a quench leaves.", "photon_energy_ev": [4.4, 4.9, 5.4, 5.9, 6.4, 6.9, 7.4, 7.9, 8.4], "epsilon_2": [0.0, 0.0, 0.037, 0.328, 1.079, 2.151, 3.18, 3.811, 4.167]}, "notes_on_the_results": {"remarks": ["HSE06's highest filled and lowest empty levels at Γ, which may be a defect's, lie 5.39, 5.34, 5.09, 5.25 eV apart in the cells. It puts the six levels on each side of the gap 1.17 eV further apart, on average, than r²SCAN does.", "Tauc's line is fitted to the cells' mean r²SCAN spectrum of independent electrons, raised by that much, where α is 30,000 to 200,000 cm⁻¹. α first reaches 10,000 cm⁻¹ at 5.55 eV and 100,000 cm⁻¹ at 6.25 eV.", "The cells' own indices are 1.997, 1.982, 1.968, 1.985, and those cells' mean density is 5.725 g/cm³."]}, "run_times": ["melt and quench on the learned potential PET-MAD-S 1.6 (with VASP's single points, to correct its pressure), 6 runs (100 to 103 atoms): 6,050 to 7,315 s each on 4 vCPUs (AMD EPYC).", "r²SCAN+rVV10 relaxation in VASP, 6 runs (100 to 103 atoms): 313 to 442 s each on 16 vCPUs (AMD EPYC).", "r²SCAN response to a field in VASP, 4 runs (100 to 103 atoms): 1,290 to 1,827 s each on 16 vCPUs (AMD EPYC).", "r²SCAN+rVV10 force constants in VASP, 4 runs (100 to 103 atoms): 525 to 835 s each on 16 vCPUs (AMD EPYC, Intel Xeon).", "r²SCAN+rVV10 elastic constants in VASP, 6 runs (100 to 103 atoms): 805 to 1,222 s each on 16 vCPUs (AMD EPYC).", "HSE06 levels in VASP, 4 runs (100 to 103 atoms): 169 to 242 s each on 16 vCPUs (AMD EPYC).", "r²SCAN optical spectrum in VASP, 4 runs (100 to 103 atoms): 587 to 1,039 s each on 16 vCPUs (AMD EPYC)."]}